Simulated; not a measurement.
{"formula": "Ba2Au4Zn3Ga", "space_group": "P-4m2", "property": "relaxed structure and formation energy", "method": {"name": "r²SCAN", "program": "dft", "known_error": "On alloys and other crystals with few anions or none in our tests, it missed measured formation enthalpies by 0.05 eV per atom and volumes by 1.5% on average. Its competing phases and elements may have used any of our builds. Put on one zero, their energies agreed within 0.13 meV per atom in nine of ten, but about one magnetic run in fifty ended in another state."}, "notes": ["A learned potential took the relaxation's first steps, and DFT finished it. No distortion of lower symmetry was looked for, except any that an order of spins or orbitals brings, so the crystal may be unstable against one.", "The values with spin–orbit coupling rest on a further run, with no atom moved. All the others leave it out.", "The hull is built from a list of measured and predicted phases of these elements, in the same method. Most of those were relaxed by a learned potential and then loosely by DFT, which in a few left the potential's cell as it was.", "In our tests the cohesive energies of 22 transition metals missed by 0.4 eV per atom on average, and a compound carries its elements' errors in proportion.", "The states at the Fermi level are averaged over about 0.1 eV.", "A label such as Au1 counts that element's sites, in the structure's order.", "The formation energy is relative to bcc Ba, fcc Au, hcp Zn and α-Ga.", "Our list of phases has no other structure of this formula, so none was compared."], "values": {"formation_energy_eV_per_atom": -0.565, "energy_above_hull_meV_per_atom": 19, "cohesive_energy_eV_per_atom": 3.07, "band_gap_eV": 0.0, "states_at_fermi_level_per_eV_per_atom": 0.43, "unenhanced_sommerfeld_coefficient_mJ_per_K2_per_mol_of_atoms": 1.01, "density_g_per_cm3": 9.72, "volume_Å3_per_atom": 22.69, "magnetic_order": "none", "formation_energy_with_spin_orbit_eV_per_atom": -0.572, "band_gap_with_spin_orbit_eV": 0.0, "states_at_fermi_level_with_spin_orbit_per_eV_per_atom": 0.42, "dimensions_of_bonding": 3, "is_polar": false, "nearest_neighbours_Å": {"Au–Zn": 2.64, "Au–Ga": 2.66, "Ba–Au": 3.42}, "neighbours": {"Ba": "9 Au (4 at 3.42, 4 at 3.62 and 1 at 3.79 Å), 7 Zn (2 at 3.51, 4 at 3.58 and 1 at 3.68 Å) and 2 Ga at 3.51 Å", "Au1 and Au2": "4 Zn at 2.66 Å, 4 Au at 3.35 Å and 4 Ba at 3.42 Å", "Au3": "3 Zn (1 at 2.64 and 2 at 2.66 Å), 2 Ga at 2.66 Å and 5 Ba (4 at 3.62 and 1 at 3.79 Å)", "Zn1": "4 Au at 2.66 Å, 4 Ga at 3.35 Å and 4 Ba at 3.51 Å", "Zn2": "5 Au (1 at 2.64 and 4 at 2.66 Å) and 5 Ba (4 at 3.58 and 1 at 3.68 Å)", "Ga": "4 Au at 2.66 Å, 4 Zn at 3.35 Å and 4 Ba at 3.51 Å"}, "lowest_mixture_of_other_formulas": [{"formula": "Ba2Au5Zn5", "space_group": "Amm2", "share_of_atoms": 0.6, "formation_energy_eV_per_atom": -0.537, "structure_is_by_analogy": true}, {"formula": "BaAuGa", "space_group": "P2_13", "share_of_atoms": 0.188, "formation_energy_eV_per_atom": -0.738, "structure_is_from": "OQMD"}, {"formula": "BaAu3Zn2", "space_group": "Cmcm", "share_of_atoms": 0.15, "formation_energy_eV_per_atom": -0.575, "structure_is_from": "OQMD"}, {"formula": "BaAuGa3", "space_group": "Cmcm", "share_of_atoms": 0.062, "formation_energy_eV_per_atom": -0.594, "structure_is_by_analogy": true}], "energy_above_that_mixture_meV_per_atom": 19}, "structure": {"cell": {"a": 4.736, "c": 10.115}, "sites": [["Ba", "2g", 0, 0.5, 0.2445], ["Au", "1a", 0, 0, 0], ["Au", "1b", 0.5, 0.5, 0], ["Au", "2g", 0, 0.5, 0.6196], ["Zn", "1c", 0.5, 0.5, 0.5], ["Zn", "2g", 0, 0.5, 0.881], ["Ga", "1d", 0, 0, 0.5]], "relaxed_in": "r²SCAN", "before_relaxation": {"source": "a calculated one from the Alexandria database", "space_group": "P-4m2", "cell": {"a": 4.798, "c": 10.242}, "sites": [["Ba", "2g", 0, 0.5, 0.2452], ["Au", "1a", 0, 0, 0], ["Au", "1b", 0.5, 0.5, 0], ["Au", "2g", 0, 0.5, 0.6189], ["Zn", "1c", 0.5, 0.5, 0.5], ["Zn", "2g", 0, 0.5, 0.8794], ["Ga", "1d", 0, 0, 0.5]]}}, "notes_on_the_results": {"notes": ["No lower state came from starting with parallel spins."]}, "run_times": {"relaxation_and_ground_state": ["The learned potential PET-MAD, first guess at the structure, which DFT may not use (10 atoms): 21 s on 4 vCPUs (AMD EPYC).", "r²SCAN single point, 5 runs (10 atoms): from 12 s (144 k-points, light settings) to 27 s (144 k-points, spin-polarised, light settings) on 4 vCPUs (AMD EPYC), summing to 1.7 min.", "r²SCAN relaxation, 2 runs (10 atoms): 13 s (192 k-points, 4 steps) and 18 s (384 k-points, 5 steps) on 16 vCPUs (AMD EPYC).", "r²SCAN single point with band energies (10 atoms, 196 k-points, bands at 121 k-points): 19 s on 16 vCPUs (AMD EPYC).", "r²SCAN single point with density of states (10 atoms, 72 k-points, 576-point k-mesh for the density of states): 31 s on 4 vCPUs (AMD EPYC).", "r²SCAN+SOC single point with density of states (10 atoms, 72 k-points, 576-point k-mesh for the density of states): 33 s on 16 vCPUs (AMD EPYC).", "Together these used 33 vCPU-minutes."]}}